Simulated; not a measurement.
{"formula": "Ti6BiSb", "space_group": "Amm2", "property": "relaxed structure and formation energy", "method": {"name": "r²SCAN", "program": "our DFT code", "known_error": "On compounds other than oxides and halides in our tests, it missed measured formation enthalpies by 0.06 eV per atom and volumes by 1.6% on average. Its competing phases and elements may have used any of our builds. Put on one zero, their energies agreed within 0.13 meV per atom in nine of ten, but about one magnetic run in fifty ended in another state."}, "notes": ["A learned potential took the relaxation's first steps, and DFT finished it. No distortion of lower symmetry was looked for, except any that an order of spins or orbitals brings, so the crystal may be unstable against one.", "The values with spin–orbit coupling rest on a further run, with no atom moved and the spins started along c. All the others leave it out. In our tests on six compounds, our DFT code and VASP differed by 0.01 eV per atom on average in the coupling's effect on the formation energy.", "The hull is built from a list of measured and predicted phases of these elements, in the same method. Most of those were relaxed by a learned potential and then loosely by DFT, which in a few left the potential's cell as it was.", "In our tests the cohesive energies of 22 transition metals missed by 0.4 eV per atom on average, and a compound carries its elements' errors in proportion.", "Without spin–orbit coupling, which lowers free atoms of Tl, Pb, Bi and Po, the cohesive energy is too high.", "The states at the Fermi level are averaged over about 0.1 eV.", "A label such as Ti1 counts that element's sites, in the structure's order.", "r²SCAN can give a metal moments that are too large, or that the real one lacks, and can choose the wrong order."], "caution": "Some of these results are doubtful; see the notes after them.", "structure": {"cell": {"a": 4.778, "b": 6.21, "c": 9.827}, "sites": [["Ti", "2a", 0, 0, 0], ["Ti", "2b", 0.5, 0, 0.2598], ["Ti", "4d", 0, 0.2349, 0.724], ["Ti", "4e", 0.5, 0.242, 0.5384], ["Bi", "2a", 0, 0, 0.4615], ["Sb", "2b", 0.5, 0, 0.7985]], "relaxed_in": "r²SCAN", "before_relaxation": {"source": "a calculated one from the Alexandria database", "space_group": "Amm2", "cell": {"a": 4.779, "b": 6.245, "c": 9.787}, "sites": [["Ti", "2a", 0, 0, 0], ["Ti", "2b", 0.5, 0, 0.2587], ["Ti", "4d", 0, 0.2335, 0.7247], ["Ti", "4e", 0.5, 0.2413, 0.5377], ["Bi", "2a", 0, 0, 0.461], ["Sb", "2b", 0.5, 0, 0.7988]]}}, "values": {"formation_energy_eV_per_atom": -0.289, "energy_above_hull_meV_per_atom": 27, "cohesive_energy_eV_per_atom": 4.41, "band_gap_eV": 0.0, "states_at_fermi_level_per_eV_per_atom": 0.66, "unenhanced_sommerfeld_coefficient_mJ_per_K2_per_mol_of_atoms": 1.56, "density_g_per_cm3": 7.04, "volume_Å3_per_atom": 18.22, "magnetic_order": "antiferromagnetic", "kind_of_order_is_decided_in_this_method": true, "net_moment_μB_per_formula_unit": 0.0, "formation_energy_with_spin_orbit_eV_per_atom": -0.272, "band_gap_with_spin_orbit_eV": 0.0, "states_at_fermi_level_with_spin_orbit_per_eV_per_atom": 0.66, "dimensions_of_bonding": 3, "is_polar": true, "nearest_neighbours_Å": {"Ti–Ti": 2.7, "Ti–Sb": 2.85, "Ti–Bi": 2.86}, "neighbours": {"Ti1": "10 Ti (8 at 2.75 to 3.08 and 2 at 3.50 Å), 2 Sb at 3.10 Å and 2 Bi at 3.13 Å", "Ti2": "10 Ti at 2.70 to 3.50 Å, 2 Bi at 3.10 Å and 2 Sb at 3.13 Å", "Ti3": "8 Ti at 2.75 to 3.29 Å, 2 Bi at 2.86 and 2.96 Å and 2 Sb at 2.89 Å [anticuboctahedron]", "Ti4": "8 Ti at 2.70 to 3.20 Å, 2 Sb at 2.85 and 2.97 Å and 2 Bi at 2.92 Å [anticuboctahedron]", "Bi": "12 Ti at 2.86 to 3.13 Å [anticuboctahedron]", "Sb": "12 Ti at 2.85 to 3.13 Å [anticuboctahedron]"}, "lowest_mixture_of_other_formulas": [{"formula": "Ti3Bi", "space_group": "C2/m", "share_of_atoms": 0.5, "formation_energy_eV_per_atom": -0.189, "structure_is_from": "our own calculations"}, {"formula": "Ti3Sb", "space_group": "Pm-3n", "share_of_atoms": 0.5, "formation_energy_eV_per_atom": -0.444, "structure_is_from": "the Materials Project"}], "energy_above_that_mixture_meV_per_atom": 27}, "notes_on_the_results": {"notes": ["The formation energy is relative to ω-Ti (lower in r²SCAN than its usual form), rhombohedral Bi and rhombohedral Sb.", "Another structure of this formula, one from our own calculations in space group F4_132, lies 18 meV per atom below the crystal. That structure has a formation energy of −0.307 eV per atom and 18.2 Å³ per atom, and is listed with 16 atoms in its primitive cell. On its own mesh of k-points, that structure's gap is zero in r²SCAN (a full calculation may find another magnetic order, and a gap that differs by about 1 eV).", "In its magnetic order, a distortion strains the crystal by up to 1.2% and shifts atoms by up to 0.05 Å, which is averaged out in the structure that is given."]}, "run_times": {"relaxation_and_ground_state": ["The learned potential PET-MAD, first guess at the structure, which DFT may not use (8 atoms): 16 s on 4 vCPUs (AMD EPYC).", "Our DFT code, r²SCAN single point, 8 runs (8 atoms): from 13 s (336 k-points, light settings) to 46 s (336 k-points, spin-polarised, light settings) on 4 vCPUs (AMD EPYC), summing to 4.1 min.", "Our DFT code, r²SCAN single point, 9 runs (spin-polarised): from 21 s (16 atoms, 168 k-points, light settings) to 64 s (16 atoms, 180 k-points, light settings) on 16 vCPUs (AMD EPYC), summing to 5.9 min.", "Our DFT code, r²SCAN relaxation, 3 runs (spin-polarised): from 21 s (8 atoms, 240 k-points, 6 steps) to 50 s (16 atoms, 144 k-points, 7 steps) on 16 vCPUs (AMD EPYC), summing to 1.7 min.", "Our DFT code, r²SCAN single point, 2 runs (16 atoms, spin-polarised, light settings): 1.9 min (180 k-points) and 5.7 min (192 k-points) on 16 vCPUs (AMD EPYC).", "Our DFT code, r²SCAN single point with band energies (16 atoms, 336 k-points, bands at 240 k-points, spin-polarised): 2.0 min on 16 vCPUs (AMD EPYC).", "Our DFT code, r²SCAN single point with density of states (16 atoms, 64 k-points, 512-point k-mesh for the density of states, spin-polarised): 51 s on 16 vCPUs (AMD EPYC).", "Our DFT code, r²SCAN+SOC single point with density of states (16 atoms, 64 k-points, 512-point k-mesh for the density of states): 2.2 min on 16 vCPUs (AMD EPYC).", "Together these used 5.7 vCPU-hours."]}}